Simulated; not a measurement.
{"formula": "CoRhSi", "space_group": "P4/nmm", "property": "band gap", "method": {"name": "HSE06, without phonons or spin–orbit coupling", "program": "dft", "known_error": "In our tests HSE06 closed several narrow gaps, of up to 0.3 eV, and an optical one of 0.75 eV. A zero can also be false where the real crystal has a lower symmetry."}, "notes": ["The remaining notes are on the crystal's structure and ground state.", "r²SCAN puts the magnetic metals Cr, Fe and Co too low in energy beside many of their compounds, so one that has been made can seem unstable, most of all where that element is among its competing phases.", "r²SCAN can give a metal moments that are too large, or that the real one lacks, and can choose the wrong order."], "caution": "The crystal's structure or ground state is in some doubt; see the notes after the results.", "structure": {"origin_choice": 2, "cell": {"a": 3.468, "c": 6.138}, "sites": [["Co", "2a", 0.75, 0.25, 0], ["Rh", "2c", 0.25, 0.25, 0.3538], ["Si", "2c", 0.25, 0.25, 0.7372]], "relaxed_in": "r²SCAN", "starting_structure": "a calculated one from the Alexandria database"}, "values": {"band_gap_eV": 0.0}, "ground_state": {"method": "r²SCAN", "program": "dft", "energy_above_hull_meV_per_atom": 60, "band_gap_eV": 0.0, "magnetic_order": "antiferromagnetic"}, "notes_on_the_results": {"notes": ["HSE06's result is from a start with a U on the d or f orbitals (but none in the result), which ends 1 meV per atom below the usual start, with no atom moved.", "The remaining notes are on the crystal's structure and ground state.", "The pattern of the opposed spins is in doubt, since the order that was lowest in rougher runs seems to lack a change of structure by which the ground state gained.", "In its magnetic order, a distortion strains the crystal by up to 1.9% and shifts atoms by up to 0.07 Å, which is averaged out in the structure that is given."]}, "run_times": {"this_property": ["HSE06 single point with band energies, 2 runs (12 atoms, 128 k-points, bands at 9 k-points, spin-polarised): 61 to 71 s each on 16 vCPUs (AMD EPYC).", "HSE06 single point (12 atoms, 128 k-points, spin-polarised): 48 s on 16 vCPUs (AMD EPYC).", "Together these used 48 vCPU-minutes."]}}